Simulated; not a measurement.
{"property": "capture of carriers at a defect's level", "host": "Hf₀.₅Zr₀.₅O₂ in hafnia's polar orthorhombic form, with Hf and Zr in alternate (001) planes", "formula": "HfZrO4", "space_group": "Pc", "defect": "C on a site of O next to Ti on a site of Hf", "symbol": "C_O–Ti_Hf", "level": "(-1/-2)", "lies_on": "site 2 of O's 4 kinds (2 Hf and 1 Zr at a mean 2.11 Å in the crystal)", "method": "Every value is calculated by DFT, and not measured, in our plane-wave PAW DFT code. Each is under its method's name: the screened hybrid HSE06; DD-r²SCAN, which is r²SCAN with a share of 1/ε∞ = 0.205 of unscreened exact exchange; the middle-range hybrid HISS; or plain r²SCAN, whose gap is too narrow. The cell has 144 sites, on r²SCAN's lattice, with one mean-value k-point and smooth cutoffs centred on 510 eV (HSE06 and HISS) and 540 eV (DD-r²SCAN and r²SCAN). Each charge's start came from a search of many sites, shapes and spins in r²SCAN and HSE06, on an earlier build. HSE06 relaxed those starts. To find two states that a downhill path joins, one charge's structure is then given the other charge and relaxed. Each method relaxed both states at those spins, and followed each along the line through the minima, with closed shells kept unpolarised. Lower electronic states were searched for at both minima's structures, and not at the other points. The points take a looser SCF tolerance than the default, which moved a test's energy by under 0.2 meV. Where the carrier leaves its orbital on the defect, the difference of the two curves is extended as a straight line. Levels have Kumagai and Oba's correction (Phys. Rev. B 89, 195205), and count from that method's own band edges. The ions beyond the cell are added, as a second vibration that a point charge displaces, to the relaxation energies, Huang–Rhys factors, light, barriers and cross-sections. Cross-sections follow Alkauskas, Yan and Van de Walle (Phys. Rev. B 90, 075202), on each method's anharmonic curves. All take HSE06's electron–phonon coupling with the bands within 26 meV of the edge, uncorrected for the cell's charge, and a point charge's Sommerfeld factor at HSE06's harmonic mean mass. That analysis is by our own code. There is no spin–orbit coupling, dispersion term, vibrational entropy or narrowing of the gap by vibrations.", "lab_check": {"result": "This kind missed most of the marks that were set before it was compared with measurements. Only its levels passed. The figures are HSE06's, mostly for Si, Ge and GaN, and no gate oxide or silicon nitride was checked.", "levels": "Passed in HSE06 and DD-r²SCAN, and missed in the other two. 55 of 57 were found, and missed by 0.13 eV on average (10% of the gap), and by up to 0.67. DD-r²SCAN's missed by 0.13, HISS's by 0.18 and r²SCAN's by 0.28. Differences within a host missed by 0.14 eV, which is 90% of their mean size, though those over 0.2 eV had the right sign in 93% of pairs. The only three in oxides (Ga₂O₃ and ZnO) were all about 0.4 eV too shallow (34 to 71% of their depth). HSE06's gaps of GaN and AlN are 8% too narrow, and the other hybrids' 5 to 16% too wide. Oxides' gaps may be further off.", "relaxation_energies": "Missed. 20 were too large by 0.17 eV on average (53% of the measured mean), as an offset and not a factor, and the other hybrids' were larger still. In GaN about 0.07 eV of that comes from how the measured ones are defined. Changes within a host were good to 28%, and those over 0.1 eV had the right sign in 96% of pairs. Ten phonon energies were 37% too low, largely as they leave out the ions beyond the cell.", "light": "Missed. All 16 energies were too low, by 0.45 eV on average (17%; DD-r²SCAN's missed by 12% and HISS's by 11%) and by up to 1.3 in ZnO, though changes over 0.2 eV within a host all had the right sign. Ten widths in GaN were within 11% on average, but their order was unreliable.", "cross_sections": "Missed badly. 30 of 44 got a value. The 16 that release under three times their relaxation energy were off by a median factor of 10, and by up to 10⁵. The other 14 were off by a median factor of about 6,000, and by up to 10¹⁰ or more, nearly all too low, as were all 7 at attractive centres.", "barriers": "Missed. The cross-sections' own had a value for only 11, which missed by 0.02 eV on average, or as much as their size. Of the 16 classical barriers on the curves, 8 were under 0.1 eV, and the rest were 0.12 to 2.3 eV. So a high barrier or a small cross-section here doesn't show that the real capture is slow."}, "known_error": "A random sample, of 69 levels of 25 defects, was repeated in HSE06 in a cell about twice as large, at one k-point. In gaps over 2 eV the levels moved by 0.3% of the gap on average, the relaxation energies by 1.5% of their mean and the barriers by 5% of theirs. In narrower gaps those were 1.3%, 7% and 27%, the last mostly in a few cases. Cross-sections typically moved under twofold, but at worst by over 10⁵ (in Ge). By the later, fuller set of those repeats, about one in nine distances between the minima, and one in seven Huang–Rhys factors, moved by 10% or more. Searching 26 crossings in all coordinates changed their barriers by about 20% of their mean, and lowered 5 by over 0.1 eV. In a small cell, VASP's HSE06 repeated 172 sums of the two relaxation energies to 0.3% of their mean in the wider gaps, and to 0.5% in the narrower. In one more it ended in another electronic state, and was 55% higher. A barrier that rests on an extended curve is rough. Searching 61 defects again, with three times the random moves, found a lower state at 7 of their 183 stable charges (4%).", "definitions": "Q is the mass-weighted distance along the straight line from the higher charge's minimum (x = 0) to the lower's (x = 1). A charge's relaxation energy is its energy at the other's structure above its own minimum. Its phonon energy is from the cell's curvature along Q about that minimum, and its Huang–Rhys factor counts the phonons in its relaxation. A barrier on the curves is the least classical energy at which the two states meet, with the carrier at its band's edge. Tunnelling or a crossing off the line can make a real activation energy far lower, and a repulsive centre's field adds to it. Marcus's is (released − λ)²/4λ, for the mean relaxation energy λ, where the two are within twofold. A capture is inverted if it releases more than the final charge's relaxation energy. Light's energies are vertical ones, between the level and that band's edge. They're given where they lie in the gap and both charges keep the carrier on the defect, and don't show that it glows. A width is at half height, for a Gaussian. It takes one vibration along the line for all those in the cell, and so is narrower than they would give wherever soft and stiff ones both take part. A cross-section is for direct capture by many phonons alone, into one final structure, and is the coefficient over √(3kT/m), with the density-of-states mass. It leaves out capture through excited or hydrogen-like states, other vibrations, Auger capture and light, so a real one can be far larger. The carrier is taken to be in its band, though many oxides trap holes by themselves. A host's atom between the sites, with an empty site beside it, has sometimes just swung aside by about 1 Å, with its bonds whole. A small v is a vacancy.", "notes_with_values_in_HSE06_unless_they_name_another_method": ["In this host HSE06 traps a hole with no defect, about 0.35 eV from its band's edge. So a defect binds one only by as much as its level is deeper than that.", "Some of these results are doubtful; see the notes after them."], "band_gap_eV": {"HSE06": 5.62, "DD-r²SCAN": 6.33, "HISS": 6.49, "r²SCAN": 4.47}, "level_above_valence_band_eV": {"HSE06": 3.31, "DD-r²SCAN": 3.76, "HISS": 4.03, "r²SCAN": 2.58}, "distance_between_the_minima_u½Å": {"HSE06": 2.62, "DD-r²SCAN": 2.57, "HISS": 2.5, "r²SCAN": 2.31}, "longest_move_of_an_atom_Å": {"HSE06": 0.16, "DD-r²SCAN": 0.15, "HISS": 0.14, "r²SCAN": 0.13}, "part_of_each_relaxation_energy_from_ions_beyond_the_cell_eV": 0.29, "states": [{"charge": -1, "net_spin_μB": 1, "structure_in_HSE06": "One C lies on a 3-fold site of O, with 1 Ti at 1.89 Å, 1 Hf at 2.25 Å, 1 Zr at 2.27 Å and 6 O at 2.67 to 2.91 Å. One Ti lies on a 7-fold site of Hf, with 1 C at 1.89 Å and 6 O at 2.05 to 2.43 Å. Those two atoms are 1.89 Å apart.", "relaxation_energy_eV": {"HSE06": 1.09, "DD-r²SCAN": 1.11, "HISS": 1.17, "r²SCAN": 0.99}, "phonon_energy_meV": {"HSE06": 32, "DD-r²SCAN": 33, "HISS": 35, "r²SCAN": 34}, "Huang_Rhys_factor": {"HSE06": 29.0, "DD-r²SCAN": 29.0, "HISS": 29.0, "r²SCAN": 24.0}}, {"charge": -2, "net_spin_μB": 0, "structure_in_HSE06": "One C lies on a 3-fold site of O, with 1 Ti at 1.82 Å, 2 Zr at 2.14 to 2.93 Å, 1 Hf at 2.17 Å and 2 O at 2.71 to 2.73 Å. One Ti lies on a 7-fold site of Hf, with 1 C at 1.82 Å and 6 O at 2.03 to 2.59 Å. Those two atoms are 1.82 Å apart.", "relaxation_energy_eV": {"HSE06": 1.02, "DD-r²SCAN": 1.05, "HISS": 1.09, "r²SCAN": 0.95}, "phonon_energy_meV": {"HSE06": 30, "DD-r²SCAN": 31, "HISS": 33, "r²SCAN": 33}, "Huang_Rhys_factor": {"HSE06": 28.0, "DD-r²SCAN": 28.0, "HISS": 28.0, "r²SCAN": 24.0}}], "electron_capture": {"reaction": "C_O–Ti_Hf(-1) + e⁻ → C_O–Ti_Hf(-2)", "centre": "repulsive", "energy_released_eV": {"HSE06": 2.31, "DD-r²SCAN": 2.57, "HISS": 2.47, "r²SCAN": 1.88}, "Marcus's_barrier_eV": {"HSE06": 0.37, "DD-r²SCAN": 0.51, "HISS": 0.4, "r²SCAN": 0.22}, "emitted_light_eV": {"HSE06": 1.29, "DD-r²SCAN": 1.52, "HISS": 1.38, "r²SCAN": 0.94}, "its_width_at_0_K_eV": {"HSE06": 0.49, "DD-r²SCAN": 0.5, "HISS": 0.52, "r²SCAN": 0.49}, "absorbed_light_that_frees_the_carrier_eV": {"HSE06": 3.41, "DD-r²SCAN": 3.68, "HISS": 3.64, "r²SCAN": 2.87}, "doubts_on_the_cross_section": "With the coupling at C_O–Ti_Hf(-1) instead, HSE06 gives 4.2e-22 cm².", "direct_multiphonon_cross_section_at_300_K_cm²": {"HSE06": 3.4e-20, "DD-r²SCAN": 1.2e-21, "HISS": 1.7e-20, "r²SCAN": 2.6e-18}, "its_range_among_the_hybrids_in_decades": 1.5, "in_HSE06": {"coupling_eV_per_u½Å": 0.059, "coupling_taken_at": "C_O–Ti_Hf(-2)", "Sommerfeld_factor_at_300_K": 0.015, "coefficient_at_300_K_cm³_per_s": 2.9e-13, "cross_section_cm²": {"150 K": 1.8e-21, "450 K": 3.2e-19}, "its_activation_energy_near_300_K_eV": 0.13}}, "hole_capture": {"reaction": "C_O–Ti_Hf(-2) + h⁺ → C_O–Ti_Hf(-1)", "centre": "attractive", "energy_released_eV": {"HSE06": 3.31, "DD-r²SCAN": 3.76, "HISS": 4.03, "r²SCAN": 2.58}, "Marcus's_barrier_eV": {"HSE06": 1.2, "DD-r²SCAN": 1.66, "HISS": 1.85, "r²SCAN": 0.67}, "emitted_light_eV": {"HSE06": 2.21, "DD-r²SCAN": 2.65, "HISS": 2.86, "r²SCAN": 1.59}, "its_width_at_0_K_eV": {"HSE06": 0.52, "DD-r²SCAN": 0.53, "HISS": 0.55, "r²SCAN": 0.51}, "absorbed_light_that_frees_the_carrier_eV": {"HSE06": 4.33, "DD-r²SCAN": 4.81, "HISS": 5.12, "r²SCAN": 3.53}, "doubts_on_the_cross_section": "In HSE06 the capture releases over three times its relaxation energy, where one vibration gives far too little, and other routes usually take over. An attractive centre often captures much faster through its hydrogen-like states.", "direct_multiphonon_cross_section_at_300_K_cm²": {"HSE06": 8e-24, "DD-r²SCAN": "under 1e-24", "HISS": "under 1e-24", "r²SCAN": 1.3e-19}, "in_HSE06": {"coupling_eV_per_u½Å": 0.023, "coupling_taken_at": "C_O–Ti_Hf(-1)", "Sommerfeld_factor_at_300_K": 18.0, "coefficient_at_300_K_cm³_per_s": 5.9e-17, "cross_section_cm²": {"150 K": "under 1e-24", "450 K": 2.5e-22}, "its_activation_energy_near_300_K_eV": 0.19}}, "agreement_between_methods": {"the_level_lies": {"in the gap's upper half": "HSE06, DD-r²SCAN, HISS and r²SCAN"}, "the_lower_barrier_on_the_curves_is": {"the electron's": "HSE06, DD-r²SCAN, HISS and r²SCAN"}, "the_electron's_capture_is": {"inverted": "HSE06, DD-r²SCAN, HISS and r²SCAN"}, "the_hole's_capture_is": {"inverted": "HSE06, DD-r²SCAN, HISS and r²SCAN"}, "range_of_λ_among_the_hybrids_as_percent_of_its_mean": 7}, "atoms_in_HSE06": {"orbital_that_takes_the_carrier": "By Löwdin's projections at x = 0.5 and one k-point, which can make like atoms differ, it has 47% on C1 (mostly p), 20% on Ti1 (mostly d) and 6% on Zr1 (mostly d), and 1% on the half of the atoms that is furthest from the defect.", "bonds_and_near_distances_that_change_most_Å_from_-1_to_-2": ["Zr2–C1 3.191 → 2.925", "O6–Ti1 2.427 → 2.590", "Zr1–O10 2.320 → 2.453", "Zr1–C1 2.268 → 2.137", "O5–Ti1 2.295 → 2.421", "O9–Zr2 2.282 → 2.369"], "columns": "atom | place at x = 0, in Å from the defect's middle | move to x = 1, in Å | moments at x = 0 and 1, in μB | Bader charges likewise", "nearest_atoms": ["C1 | -0.45 -0.75 -0.36 | -0.11 0.06 -0.10 | 0.54 0.00 | -1.34 -1.68", "Ti1 | 0.45 0.75 0.36 | -0.03 -0.13 -0.02 | 0.13 0.00 | 2.20 2.11", "O1 | 0.91 -0.17 2.13 | 0.00 -0.03 -0.01 | 0.01 0.00 | -1.34 -1.35", "O2 | -0.93 1.75 1.53 | -0.03 0.00 -0.01 | 0.00 0.00 | -1.37 -1.38", "O3 | 2.16 -0.20 -0.36 | 0.02 -0.03 -0.04 | 0.04 0.00 | -1.34 -1.36", "O4 | 1.41 2.11 -0.92 | -0.01 -0.02 -0.01 | 0.00 0.00 | -1.38 -1.39", "Hf1 | -2.24 -1.93 0.33 | 0.04 0.04 -0.01 | 0.04 0.00 | 2.68 2.65", "Zr1 | 0.06 -1.88 -2.26 | -0.03 0.06 0.09 | 0.04 0.00 | 2.63 2.58", "O5 | 1.70 2.19 1.63 | 0.00 0.01 0.01 | 0.00 0.00 | -1.37 -1.37", "O6 | -1.25 1.84 -0.99 | -0.07 0.12 -0.05 | 0.03 0.00 | -1.36 -1.35", "O7 | -1.20 -3.29 -0.96 | 0.00 -0.01 0.01 | 0.01 0.00 | -1.39 -1.40", "O8 | -3.12 -0.25 -0.42 | -0.11 -0.02 0.01 | 0.04 0.00 | -1.38 -1.38", "Zr2 | -2.54 0.77 -2.22 | 0.04 -0.07 0.09 | 0.01 0.00 | 2.73 2.72", "O9 | -0.96 1.77 -3.52 | 0.04 0.02 0.00 | 0.00 0.00 | -1.39 -1.39", "O10 | 1.68 -2.94 -3.53 | 0.03 -0.02 -0.02 | 0.00 0.00 | -1.39 -1.38"]}, "curves_in_HSE06": {"columns": "x | Q in u½Å | the cell's energy in eV above its own minimum, of C_O–Ti_Hf(-1) | of C_O–Ti_Hf(-2). Brackets mark a point that the curve leaves out, as one charge's electrons are changing their state there or before it, and a dash one that wasn't obtained.", "points": ["-1.73 | -4.52 | 2.599 | 5.272", "-1.27 | -3.33 | 1.402 | 3.717", "-0.84 | -2.20 | 0.604 | 2.457", "-0.41 | -1.08 | 0.144 | 1.457", "0.00 | 0.00 | 0.000 | 0.735", "0.25 | 0.65 | 0.052 | 0.415", "0.50 | 1.31 | 0.206 | 0.185", "0.75 | 1.96 | 0.458 | 0.046", "1.00 | 2.62 | 0.807 | 0.000", "1.43 | 3.76 | 1.632 | 0.143", "1.89 | 4.95 | 2.773 | 0.606", "2.34 | 6.14 | 4.158 | 1.409", "2.81 | 7.35 | (5.619) | 2.613"]}, "host_crystal": {"primitive_cell_Å": ["0.0000 5.0511 0.0000", "-0.0077 0.0000 5.0781", "5.2654 0.0000 -0.0080"], "supercell_matrix": [[-2, 1, -1], [1, -2, -1], [-1, -2, 1]], "nearest_image_Å": 12.5, "means_over_directions_in_r²SCAN": {"optical_permittivity": 4.88, "static_permittivity": 23.6, "mean_longitudinal_optical_phonon_meV": 83}, "masses_of_one_band_and_valley_in_HSE06": {"electron": {"density_of_states": 1.8, "harmonic_mean": 1.8}, "hole": {"density_of_states": 2.5, "harmonic_mean": 1.7}}}, "notes_on_the_results": {"notes_with_values_in_HSE06_unless_they_name_another_method": ["C_O–Ti_Hf(-1) is never the lowest charge (a negative U), by at least 0.31 eV: +2 and -2 are equal at 3.31 eV from the valence band's edge, though their lowest states and its own aren't all on one kind of site.", "This C_O–Ti_Hf(-2) lies 0.31 eV above the lowest that was found at that charge, which lies on site 4 of O's 4 kinds (2 Hf and 2 Zr at a mean 2.19 Å in the crystal). The level between the two charges' lowest states, which needs a change of site, is at 3.00 eV from the valence band's edge."]}, "run_times": ["HSE06 relaxation and search for lower electronic states in our DFT code, 4 runs (144 atoms): 38 to 40 s each on one H100.", "HSE06 in our DFT code: both charges' relaxations, the points of both curves, and the searches for lower electronic states (144 atoms): 257 s on one H100.", "HSE06 relaxation of the perfect supercell, and band edges in the primitive cell, in our DFT code (144 atoms): 24 s on one H200.", "HSE06 electron–phonon couplings with the band edges in our DFT code (144 atoms): 150 s on one H100.", "DD-r²SCAN in our DFT code: both charges' relaxations, the points of both curves, and the searches for lower electronic states (144 atoms): 362 s on one H100.", "DD-r²SCAN relaxation of the perfect supercell, and band edges in the primitive cell, in our DFT code (144 atoms): 24 s on one H200.", "HISS in our DFT code: both charges' relaxations, the points of both curves, and the searches for lower electronic states (144 atoms): 440 s on one H100.", "HISS relaxation of the perfect supercell, and band edges in the primitive cell, in our DFT code (144 atoms): 34 s on one H200.", "r²SCAN in our DFT code: both charges' relaxations, the points of both curves, and the searches for lower electronic states (144 atoms): 1,735 s on 32 vCPUs (Intel Xeon Platinum 8375C).", "r²SCAN relaxation of the perfect supercell, and band edges in the primitive cell, in our DFT code (144 atoms): 17 s on 32 vCPUs (AMD EPYC)."]}